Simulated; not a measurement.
{"formula": "La4Pd12Ge", "space_group": "Im-3m", "property": "electric field gradients and quadrupole couplings", "method": {"name": "r²SCAN", "program": "our DFT code", "known_error": "In our tests on 74 crystals, 83 quadrupole couplings of various elements lay typically 10% from the measured ones, and within 25% four times in five, though small ones can be far off."}, "notes": ["The gradients are for atoms at rest. Vzz is the tensor's principal value of largest size. A coupling is the size of eQVzz/h, for the isotope's tabulated quadrupole moment Q (Stone, IAEA, INDC(NDS)-0833, 2021). A site's number counts its element's sites in the structure's order."], "caution": "Some of these results are doubtful; see the notes after them.", "values": {"sites": {"La": {"Vzz_1e21_V_per_m2": -3.26, "asymmetry": 0.0, "Vzz_axis": "along ⟨111⟩", "isotope": "139La", "quadrupole_coupling_size_MHz": 16.2, "highest_NQR_line_MHz": 3.48}, "Pd1": {"Vzz_1e21_V_per_m2": -10.8, "asymmetry": 0.0, "isotope": "105Pd", "quadrupole_coupling_size_MHz": 172, "highest_NQR_line_MHz": 51.6}, "Pd2": {"Vzz_1e21_V_per_m2": -8.64, "asymmetry": 0.0, "isotope": "105Pd", "quadrupole_coupling_size_MHz": 138, "highest_NQR_line_MHz": 41.3}, "Ge": {"Vzz_1e21_V_per_m2": 0.0}}}, "structure": {"cell": {"a": 8.606}, "sites": [["La", "8c", 0.25, 0.25, 0.25], ["Pd", "12d", 0.25, 0, 0.5], ["Pd", "12e", 0.2893, 0, 0], ["Ge", "2a", 0, 0, 0]], "relaxed_in": "r²SCAN", "starting_structure": "a guess, made by putting other elements into another crystal's structure, and relaxing or resizing it with learned potentials"}, "ground_state": {"method": "r²SCAN", "program": "our DFT code", "energy_above_hull_meV_per_atom": 0, "magnetic_order": "none"}, "notes_on_the_results": {"notes": ["Among the atoms of La, Vzz lies along 4 different directions.", "The gradient at Pd1 and Pd2 is what is left of large parts that cancel. In our repeats of gradients over 0.3 × 10²¹ V/m² that passed our other checks, our DFT code's and VASP's sizes differed by over a quarter at 3 of 36 sites of Pd and 12 of 55 of Pt.", "At Pd1 and Pd2, a coarser mesh of k-points may change the gradient by up to a quarter, or by 0.04 × 10²¹ V/m² where it is small."]}, "run_times": {"this_property": ["Our DFT code, r²SCAN single point with electric field gradients (17 atoms, 9×9×9 k-mesh): 15 s on 16 vCPUs (AMD EPYC).", "Our DFT code, r²SCAN single point with electric field gradients (17 atoms, 7×7×7 k-mesh): 23 s on 4 vCPUs (AMD EPYC).", "Together these used 5.5 vCPU-minutes."]}}